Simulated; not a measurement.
{"formula": "BaSrZnN2", "space_group": "I4mm", "property": "phonon spectrum", "method": {"name": "harmonic phonons by finite displacements in r²SCAN", "program": "The DFT code for the forces and phonopy 4.13 for the interpolation, with our own scripts for the force constants and sums", "known_error": "In our tests of r²SCAN on insulators without moments, the highest optical frequency at Γ, without any longitudinal shift, was typically 1.3% from the measured one (91 crystals) and the entropy at 298 K 1.2% (62), with nine in ten within about 6 and 4%, but one soft polar mode was 30% too low."}, "notes": ["The force constants are from frozen waves at 10 distinct wavevectors, on a superlattice that is at least 11 Å across.", "The LO–TO splitting is from Born charges and ε∞ found by perturbation theory with r²SCAN.", "The optical frequencies at Γ are without the shift of the longitudinal modes.", "The sums over the modes are given whether or not the crystal survives to each temperature, and leave out anharmonicity and thermal expansion.", "An instability between the calculated wavevectors could be missed, as could a weak one to a uniform strain.", "The Debye temperature is that of a Debye spectrum with the same mean frequency, and can lie far from the usual one, which rests on the sound waves.", "The dispersion's lines are in the reciprocal axes of the conventional cell, and run from Γ up to the wave that doubles the primitive cell. A point with * is interpolated, which is least sure for the lowest branches, and can make a real mode imaginary. At ζ = 0 the longitudinal modes have their shift for that direction.", "Wavevectors q are in the reciprocal axes of the conventional cell."], "values": {"has_imaginary_modes": false, "highest_frequency_cm-1": 761, "optical_frequencies_at_gamma_cm-1": [90, 90, 95, 95, 145, 149, 149, 177, 235, 235, 649, 668], "highest_longitudinal_frequency_at_gamma_cm-1": 761, "frequencies_at_zone_boundary_cm-1": {"q = (0, 0, 1)": [38, 38, 70, 70, 98, 98, 122, 141, 143, 143, 168, 240, 240, 687, 745], "q = (1/2, 0, 1/2)": [70, 74, 82, 101, 107, 115, 143, 157, 173, 183, 276, 302, 364, 651, 680], "q = (1/2, 1/2, 0)": [71, 78, 85, 110, 120, 128, 134, 142, 151, 214, 232, 271, 279, 637, 670]}, "dispersion_cm-1": {"(ζ, 0, 0)": {"ζ = 0": [0, 0, 0, 90, 95, 95, 128, 145, 149, 158, 177, 235, 361, 649, 668], "ζ = 1/4*": [38, 48, 85, 89, 103, 111, 124, 164, 164, 172, 245, 251, 366, 649, 667], "ζ = 1/2": [72, 74, 82, 105, 107, 119, 128, 167, 168, 183, 276, 300, 365, 652, 679], "ζ = 3/4*": [54, 80, 85, 88, 107, 122, 132, 147, 156, 165, 242, 262, 305, 667, 716], "ζ = 1": [38, 38, 70, 70, 98, 98, 122, 141, 143, 143, 168, 240, 240, 687, 745]}, "(ζ, ζ, 0)": {"ζ = 0": [0, 0, 0, 90, 95, 95, 128, 145, 149, 158, 177, 235, 361, 649, 668], "ζ = 1/8*": [24, 36, 62, 96, 96, 111, 130, 157, 159, 165, 211, 243, 361, 649, 667], "ζ = 1/4": [46, 60, 95, 103, 104, 118, 129, 155, 160, 200, 259, 260, 347, 646, 667], "ζ = 3/8*": [63, 74, 90, 108, 115, 125, 139, 142, 155, 225, 245, 268, 305, 640, 669], "ζ = 1/2": [71, 78, 85, 110, 120, 128, 134, 142, 151, 214, 232, 271, 279, 637, 670]}, "(0, 0, ζ)": {"ζ = 0": [0, 0, 0, 90, 90, 95, 95, 146, 149, 149, 233, 235, 235, 658, 761], "ζ = 1/4*": [12, 12, 35, 87, 87, 97, 97, 145, 148, 148, 227, 236, 236, 661, 759], "ζ = 1/2": [24, 24, 70, 81, 81, 98, 98, 142, 146, 146, 210, 238, 238, 671, 755], "ζ = 3/4*": [34, 34, 74, 74, 98, 98, 103, 140, 144, 144, 185, 239, 239, 682, 748], "ζ = 1": [38, 38, 70, 70, 98, 98, 122, 141, 143, 143, 168, 240, 240, 687, 745]}}, "density_of_states": {"bin_width_cm-1": 40, "percent_of_modes": [1, 12, 25, 17, 10, 4, 10, 4, 4, 1, 0, 0, 0, 0, 0, 1, 9, 3, 1]}, "mean_frequency_cm-1": 224, "mean_frequency_by_element_cm-1": {"Ba": 103, "Sr": 111, "Zn": 182, "N": 361}, "debye_temperature_of_the_mean_frequency_K": 429, "widest_gap_cm-1": 267, "branch_groups": [{"branches": 13, "range_cm-1": [0, 369], "kinetic_energy_percent": {"N": 33, "Ba": 23, "Sr": 23, "Zn": 21}}, {"branches": 2, "range_cm-1": [636, 761], "kinetic_energy_percent": {"N": 87, "Zn": 13}}], "zero_point_energy_meV_per_atom": 41.6, "vibrational_free_energy_meV_per_atom": {"50 K": 41, "100 K": 37, "200 K": 18, "298 K": -10, "600 K": -138, "1000 K": -365}, "vibrational_entropy_J_per_K_mol_atoms": {"50 K": 3.8, "100 K": 11.5, "200 K": 23.6, "298 K": 31.9, "600 K": 48.1, "1000 K": 60.5}, "isochoric_heat_capacity_J_per_K_mol_atoms": {"50 K": 7.6, "100 K": 14.6, "200 K": 19.8, "298 K": 21.9, "600 K": 24.0, "1000 K": 24.6}, "isochoric_specific_heat_at_298_K_J_per_g_K": 0.344, "mean_on_site_force_constant_N_per_m": {"Ba": 99, "Sr": 74, "Zn": 229, "N": 143}, "rms_displacement_along_one_axis_at_298_K_Å": {"Ba": 0.094, "Sr": 0.104, "Zn": 0.098, "N": 0.117}, "rms_displacement_along_one_axis_at_0_K_Å": {"Ba": 0.038, "Sr": 0.045, "Zn": 0.045, "N": 0.069}, "rms_displacement_by_axis_at_298_K_Å": {"Ba": {"c": 0.099, "perpendicular to c": 0.09}, "Sr": {"c": 0.094, "perpendicular to c": 0.109}, "Zn": {"c": 0.092, "perpendicular to c": 0.101}, "N": {"c": 0.099, "perpendicular to c": 0.125}}}, "structure": {"cell": {"a": 4.03, "c": 12.841}, "sites": [["Ba", "2a", 0, 0, 0], ["Sr", "2a", 0, 0, 0.3144], ["Zn", "2a", 0, 0, 0.6547], ["N", "2a", 0, 0, 0.5131], ["N", "2a", 0, 0, 0.7963]], "relaxed_in": "r²SCAN", "starting_structure": "a calculated one from the Open Quantum Materials Database"}, "ground_state": {"method": "r²SCAN", "program": "dft", "energy_above_hull_meV_per_atom": 33, "magnetic_order": "none"}, "notes_on_the_results": {"notes": ["The zone's boundary is listed only where a wave doubles the cell. The softest mode there has 58% of its kinetic energy on Ba and 31% on Sr, and moves the atoms mostly perpendicular to c.", "The remaining notes are on the crystal's structure and ground state.", "At its size, the gap in r²SCAN is typically 20 to 40% too narrow, by our tests, and can be under half the real one."]}, "run_times": {"this_property": ["r²SCAN single point, 11 runs (5 atoms, 512 k-points): 12 to 41 s each on 4 vCPUs (Intel Xeon), summing to 5.6 min.", "r²SCAN single point, 53 runs: from 11 s (10 atoms, 256 k-points) to 2.3 min (20 atoms, 128 k-points) on 16 vCPUs, summing to 28 min.", "r²SCAN DFPT permittivity and Born charges with their ground state (5 atoms, 243 k-points, further k-points of its own for the field's response): 25 s on 4 vCPUs (Intel Xeon).", "phonopy, phonon spectrum and thermal properties from given force constants (5 atoms): 2 s on 4 vCPUs (AMD EPYC).", "phonopy, phonon density of states from given force constants (5 atoms): 1 s on 4 vCPUs (AMD EPYC).", "phonopy, phonon dispersion from given force constants (5 atoms): 2 s on 4 vCPUs (AMD EPYC).", "Together these used 7.8 vCPU-hours."]}}